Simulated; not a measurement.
{"material": "amorphous SiO₂/largely crystalline HfO₂ with an oxide layer of 75% Eu and 25% Pr", "family": "dipole layers between amorphous silica and largely crystalline hafnia", "design": {"dopant": "Eu", "codopant": "Pr", "share": 25}, "added_cations_1e14_per_cm2": {"Eu": 5.44, "Pr": 1.81}, "method": "Learned potentials made this structure. NEP89 quenched the two films, and PET-MAD relaxed them, and then, with every mass set to 25 u, melted the middle of the stack at 5000 K, held it at 3200 K for 4.5 ps, cooled it to 1400 K in 9 ps and then to 100 K, and relaxed it. r²SCAN in VASP at 420 eV (PAW, Γ point, dipole correction) then relaxed it for up to 12 steps, towards 0.12 eV/Å. Atoms tagged 0 stayed where the potentials put them, and those tagged 2 moved as one body. A threshold shift is the vacuum step of a blank, which is the same stack with a layer of HfO₂, less this stack's. The learned potential is poor for open 4f shells, so it melted Y in place of Eu, and only the DFT relaxation tells the two apart. There Eu is trivalent, with its 4f electrons held in the core, so their levels are left out of the gap. The learned potential is poor for open 4f shells, so it melted La in place of Pr, and only the DFT relaxation tells the two apart. There Pr is trivalent, with its 4f electrons held in the core, so their levels are left out of the gap. Our DFT code has no PAW file of Eu, Gd or Yb with 4f in the core, so VASP calculated these cells. The undoped ones are our DFT code's.", "check_against_measurements": "This method missed its check: for six elements, differences between mean shifts were 0.32 V off, where 0.25 was allowed and predicting no change gives 0.44. That supports a large change's direction, and not its size. The other quantities are unchecked. No measured shift was compared for Eu. No measured shift was compared for Pr.", "limits": "There is no silicon channel, gate metal or fixed charge, and the layer was put at the interface by hand. The potentials have no explicit long-range electrostatics. PET-MAD's energies favour large dipoles more than r²SCAN's do, so it probably exaggerates differences between layers. The slab's free faces can set its gap. The melt's height is fixed by an assumed volume for each oxide, which the added thickness mostly repeats.", "note": "This is one small glass. Its step scatters from glass to glass by 0.6 to 1.2 V, depending on the layer, so only the mean of many is a prediction. A state's shares are of its weight inside VASP's PAW spheres, and another division would give other shares.", "caution": "Some of these results are doubtful; see the notes after them.", "zero_of_the_shifts": "The blank only adds HfO₂ to HfO₂, which should shift nothing, yet its vacuum step lies 0.26 ± 0.05 V from that of the stack with no layer, for an unknown cause. So the zero of these shifts is unsure by about that much, and those from the blank were mostly more negative than the measured ones.", "threshold_shift_of_all_cells_V": {"mean": -0.383, "standard_error": 0.066, "cells": 128, "mean_from_the_stack_with_no_layer": -0.118}, "r2SCAN": {"vacuum_step_hafnia_less_silica_eV": -1.04, "slab_gap_eV": 4.071, "highest_filled_state_shares": {"O": 0.96, "Si": 0.01, "Hf": 0.0, "Eu": 0.03, "Pr": 0.01}, "lowest_empty_state_shares": {"O": 0.14, "Si": 0.0, "Hf": 0.85, "Eu": 0.0, "Pr": 0.0}, "threshold_shift_V": -0.355, "largest_force_left_eV_per_angstrom": 0.306, "dopants": {"Eu": {"effective_coordination_number": 5.52, "oxygen_bond_angstrom": 2.329, "share_of_its_oxygens_on_Si": 0.59, "share_of_its_oxygens_on_Hf": 0.44}, "Pr": {"effective_coordination_number": 5.02, "oxygen_bond_angstrom": 2.391, "share_of_its_oxygens_on_Si": 0.73, "share_of_its_oxygens_on_Hf": 0.27}}, "Si_O_Si_bridges": 39, "oxygens_on_one_Si": 18, "O_O_bonds": 0}, "structure_from_the_learned_potentials": {"cell_angstrom": [10.5, 10.5, 29.0], "elements": "O O Si O Si O O O O O Si Si O O O O O O O Si O O Si O O O O O Si O O O O Si O Si O Si O O Si O O O Si O O O Si O Si Si Si Si Si O O O O O O O O O Si Si Si Si O Si O Si O O O Hf O O O O O O O Hf Hf O O O O O Hf Hf O O O O O O Hf Hf O O Hf O Hf O O Hf Hf O Hf Hf O O Hf O Hf O O Hf O O O O O O Hf O Hf O O Hf O O O Hf O Hf Hf O O Hf Hf O O Eu O O Eu Eu O Pr O O Eu Pr O Eu O O O O Eu O", "tags": "11101100100001111100010011001010101110101001101101000000001100000111111121221212111222211121221111211111122112211222122221212222112211121122211211111111111111111111", "positions_angstrom": [[0.787, 3.271, 11.825], [10.356, 4.305, 9.493], [1.394, 0.758, 9.148], [2.556, 7.418, 8.527], [1.071, 2.029, 12.846], [5.74, 2.759, 18.045], [2.048, 0.667, 7.7], [3.734, 3.728, 5.767], [1.474, 9.657, 9.672], [0.396, 8.59, 7.483], [4.088, 7.032, 8.177], [5.14, 9.681, 6.648], [4.251, 5.845, 7.089], [6.597, 2.657, 12.084], [4.496, 0.138, 11.209], [8.428, 1.438, 13.744], [0.227, 7.442, 9.836], [0.192, 5.838, 11.803], [7.866, 5.01, 7.378], [4.957, 4.532, 6.451], [5.914, 10.472, 7.849], [8.308, 10.42, 8.998], [1.022, 4.642, 8.34], [4.654, 8.32, 7.387], [8.53, 1.946, 10.571], [6.362, 9.069, 10.087], [7.579, 8.41, 7.678], [7.849, 2.363, 8.117], [5.875, 3.985, 16.935], [9.134, 9.117, 5.606], [0.608, 2.36, 14.372], [1.551, 3.405, 7.428], [6.996, 4.039, 9.82], [1.189, 8.236, 8.831], [6.945, 10.469, 12.3], [10.354, 7.401, 11.433], [5.089, 8.543, 12.522], [7.139, 3.821, 8.197], [2.751, 7.268, 11.222], [9.204, 5.132, 5.235], [10.343, 4.4, 11.158], [6.347, 9.361, 5.572], [3.873, 10.435, 5.975], [2.243, 5.093, 9.382], [5.72, 9.619, 11.495], [7.524, 7.031, 5.491], [3.785, 4.765, 11.458], [0.558, 0.572, 12.343], [2.306, 0.413, 6.117], [2.261, 1.613, 10.142], [7.704, 5.474, 5.829], [7.001, 9.549, 8.673], [0.225, 5.644, 5.622], [2.143, 3.384, 5.887], [7.676, 8.526, 6.053], [5.615, 3.677, 7.668], [6.231, 4.824, 5.422], [2.024, 1.841, 5.383], [4.604, 6.439, 9.57], [10.395, 1.341, 8.862], [0.423, 7.21, 5.166], [0.58, 5.734, 7.216], [1.295, 9.807, 5.451], [1.266, 4.502, 5.058], [0.193, 8.676, 5.891], [3.283, 5.933, 10.492], [7.715, 3.26, 11.045], [8.811, 1.426, 9.065], [8.814, 4.197, 11.727], [5.845, 0.8, 15.742], [7.243, 1.319, 16.48], [6.948, 1.406, 13.141], [9.226, 6.851, 22.108], [3.948, 0.248, 20.314], [7.476, 9.604, 23.881], [5.728, 8.315, 23.502], [3.941, 8.298, 19.441], [2.23, 4.332, 21.918], [0.4, 0.874, 16.541], [3.98, 1.921, 23.94], [5.723, 0.228, 18.454], [2.296, 0.165, 18.342], [9.276, 2.604, 18.123], [9.232, 3.073, 23.506], [0.477, 0.488, 22.407], [5.734, 4.323, 21.921], [0.482, 1.922, 23.935], [7.561, 0.196, 20.298], [0.46, 0.222, 20.254], [5.665, 5.178, 18.134], [9.226, 8.316, 23.5], [9.155, 9.193, 19.805], [3.973, 9.606, 23.876], [7.477, 7.164, 23.928], [4.001, 5.378, 20.33], [7.277, 4.17, 16.228], [7.28, 8.229, 19.647], [7.422, 5.461, 20.224], [7.478, 5.732, 22.401], [10.018, 9.513, 16.672], [2.237, 2.708, 18.159], [0.283, 6.048, 16.081], [5.583, 9.34, 19.869], [0.503, 5.484, 20.166], [2.24, 9.3, 19.826], [3.975, 7.166, 23.927], [3.978, 4.361, 23.873], [2.262, 4.273, 19.748], [0.578, 1.517, 18.626], [0.473, 9.607, 23.872], [3.976, 5.735, 22.401], [5.677, 4.126, 19.916], [7.46, 2.933, 19.939], [7.482, 1.919, 23.942], [3.978, 0.488, 22.414], [0.479, 4.362, 23.869], [3.917, 6.033, 16.907], [5.732, 9.574, 21.923], [2.228, 6.854, 22.104], [5.732, 3.07, 23.508], [2.23, 1.602, 22.119], [9.175, 0.069, 18.328], [5.727, 6.848, 22.111], [1.113, 8.416, 16.857], [2.225, 9.578, 21.918], [9.23, 4.327, 21.918], [2.231, 3.073, 23.504], [5.731, 1.598, 22.126], [3.938, 1.458, 18.542], [5.472, 7.243, 16.659], [9.228, 1.602, 22.122], [7.479, 0.485, 22.414], [4.512, 4.279, 16.125], [5.988, 9.759, 15.432], [4.004, 2.909, 19.948], [2.227, 8.318, 23.497], [2.294, 5.705, 18.176], [7.49, 1.413, 18.608], [0.477, 5.737, 22.396], [7.482, 4.36, 23.876], [9.222, 9.577, 21.921], [9.24, 4.131, 19.776], [0.369, 6.605, 17.97], [0.478, 7.166, 23.923], [0.722, 8.284, 12.538], [2.658, 9.329, 11.928], [9.217, 5.408, 18.235], [9.776, 9.045, 14.813], [2.361, 0.949, 15.232], [4.719, 8.286, 14.681], [0.499, 3.005, 19.994], [3.947, 2.572, 11.257], [0.536, 8.214, 19.582], [2.693, 1.807, 13.115], [7.363, 6.66, 18.115], [9.156, 2.804, 15.67], [3.162, 6.775, 15.271], [1.145, 7.506, 14.764], [9.147, 8.038, 17.849], [5.792, 1.575, 14.256], [4.328, 1.178, 16.359], [2.774, 9.466, 14.294], [9.328, 9.833, 12.834], [8.91, 8.043, 11.669]]}, "structure_after_r2SCAN": {"cell_angstrom": [10.5, 10.5, 29.0], "elements": "O O Si O Si O O O O O Si Si O O O O O O O Si O O Si O O O O O Si O O O O Si O Si O Si O O Si O O O Si O O O Si O Si Si Si Si Si O O O O O O O O O Si Si Si Si O Si O Si O O O Hf O O O O O O O Hf Hf O O O O O Hf Hf O O O O O O Hf Hf O O Hf O Hf O O Hf Hf O Hf Hf O O Hf O Hf O O Hf O O O O O O Hf O Hf O O Hf O O O Hf O Hf Hf O O Hf Hf O O Eu O O Eu Eu O Pr O O Eu Pr O Eu O O O O Eu O", "tags": "11101100100001111100010011001010101110101001101101000000001100000111111121221212111222211121221111211111122112211222122221212222112211121122211211111111111111111111", "positions_angstrom": [[0.705, 3.259, 11.871], [10.337, 4.297, 9.494], [1.356, 0.772, 9.129], [2.556, 7.418, 8.527], [0.882, 1.897, 12.776], [5.469, 2.149, 17.649], [2.048, 0.667, 7.7], [3.734, 3.728, 5.767], [1.41, 9.661, 9.648], [0.396, 8.59, 7.483], [4.088, 7.032, 8.177], [5.14, 9.681, 6.648], [4.251, 5.845, 7.089], [6.457, 2.644, 12.003], [4.457, 0.186, 11.019], [8.265, 1.465, 13.64], [0.203, 7.347, 9.721], [0.089, 5.824, 11.81], [7.866, 5.01, 7.378], [4.957, 4.532, 6.451], [5.914, 10.472, 7.849], [8.278, 10.422, 9.072], [1.022, 4.642, 8.34], [4.654, 8.32, 7.387], [8.492, 1.978, 10.571], [6.293, 8.985, 9.996], [7.579, 8.41, 7.678], [7.849, 2.363, 8.117], [5.5, 3.379, 16.545], [9.134, 9.117, 5.606], [0.457, 2.178, 14.317], [1.551, 3.405, 7.428], [6.986, 4.072, 9.803], [1.189, 8.236, 8.831], [6.862, 10.442, 12.108], [10.195, 7.349, 11.254], [4.914, 8.511, 12.252], [7.139, 3.821, 8.197], [2.655, 7.153, 11.279], [9.204, 5.132, 5.235], [10.27, 4.358, 11.151], [6.347, 9.361, 5.572], [3.873, 10.435, 5.975], [2.227, 5.085, 9.378], [5.613, 9.613, 11.33], [7.524, 7.031, 5.491], [3.771, 4.71, 11.465], [0.295, 0.519, 12.175], [2.306, 0.413, 6.117], [2.173, 1.647, 10.141], [7.704, 5.474, 5.829], [7.001, 9.549, 8.673], [0.225, 5.644, 5.622], [2.143, 3.384, 5.887], [7.676, 8.526, 6.053], [5.615, 3.677, 7.668], [6.231, 4.824, 5.422], [2.024, 1.841, 5.383], [4.568, 6.431, 9.585], [10.359, 1.333, 8.822], [0.423, 7.21, 5.166], [0.58, 5.734, 7.216], [1.295, 9.807, 5.451], [1.266, 4.502, 5.058], [0.193, 8.676, 5.891], [3.265, 5.877, 10.503], [7.635, 3.269, 11.039], [8.788, 1.431, 9.08], [8.737, 4.199, 11.736], [5.669, 0.278, 15.382], [7.01, 0.797, 16.16], [6.818, 1.348, 13.004], [8.966, 6.062, 21.639], [3.696, -0.527, 19.876], [7.216, 8.815, 23.413], [5.468, 7.526, 23.033], [3.688, 7.572, 18.942], [1.97, 3.542, 21.45], [0.183, 0.122, 16.191], [3.72, 1.132, 23.472], [5.498, -0.452, 18.072], [2.081, -0.569, 17.897], [9.069, 1.879, 17.762], [8.972, 2.284, 23.038], [0.217, -0.302, 21.939], [5.474, 3.534, 21.453], [0.222, 1.132, 23.466], [7.314, -0.593, 19.86], [0.245, -0.53, 19.81], [5.217, 4.549, 17.751], [8.966, 7.527, 23.032], [8.849, 8.411, 19.353], [3.713, 8.817, 23.407], [7.217, 6.375, 23.46], [3.71, 4.63, 19.892], [6.908, 3.806, 15.926], [7.0, 7.482, 19.132], [7.177, 4.697, 19.73], [7.218, 4.943, 21.933], [9.851, 8.784, 16.304], [1.999, 1.943, 17.658], [-0.129, 5.193, 15.591], [5.339, 8.597, 19.41], [0.227, 4.741, 19.708], [1.989, 8.557, 19.365], [3.715, 6.377, 23.459], [3.718, 3.572, 23.405], [2.013, 3.525, 19.292], [0.345, 0.765, 18.216], [0.213, 8.818, 23.404], [3.716, 4.946, 21.933], [5.418, 3.418, 19.455], [7.205, 2.185, 19.512], [7.222, 1.13, 23.474], [3.718, -0.302, 21.945], [0.219, 3.573, 23.401], [3.611, 5.44, 16.472], [5.472, 8.785, 21.455], [1.968, 6.065, 21.635], [5.472, 2.281, 23.04], [1.97, 0.813, 21.651], [8.916, -0.69, 17.913], [5.467, 6.059, 21.643], [0.855, 7.524, 16.386], [1.965, 8.788, 21.449], [8.97, 3.538, 21.45], [1.971, 2.284, 23.035], [5.471, 0.81, 21.658], [3.723, 0.719, 18.161], [5.187, 6.631, 16.24], [8.968, 0.813, 21.654], [7.219, -0.304, 21.946], [4.141, 3.657, 15.717], [5.882, 9.266, 14.966], [3.734, 2.18, 19.523], [1.967, 7.529, 23.029], [1.989, 4.949, 17.698], [7.283, 0.689, 18.179], [0.217, 4.948, 21.928], [7.222, 3.571, 23.408], [8.962, 8.788, 21.453], [8.998, 3.365, 19.341], [0.11, 5.854, 17.508], [0.218, 6.377, 23.455], [0.528, 8.277, 12.308], [2.551, 9.343, 11.846], [9.02, 4.555, 17.712], [9.448, 8.392, 14.495], [2.125, 0.587, 15.113], [4.472, 7.782, 14.302], [0.297, 2.269, 19.554], [3.85, 2.487, 11.375], [0.286, 7.491, 19.089], [2.49, 1.532, 12.994], [7.092, 5.886, 17.518], [9.078, 2.856, 15.551], [2.863, 6.167, 14.842], [0.833, 6.742, 14.191], [8.924, 7.264, 17.406], [5.562, 1.268, 14.019], [4.174, 0.557, 16.068], [2.627, 9.127, 14.098], [9.11, 9.685, 12.716], [8.716, 7.9, 11.425]]}, "notes_on_the_results": {"known_limit": "Where our DFT code holds a lanthanide's 4f shell in the core, it uses pslibrary's PAW files with an added f projector. That projector was set by agreement with VASP, so a repeat in VASP isn't wholly independent. "}, "run_times": ["melt and quench of 2 cells with the learned potential PET-MAD, 64 runs (164 atoms): 2,054 to 5,279 s each on 4 vCPUs (AMD EPYC, Intel Xeon).", "r²SCAN relaxation in VASP, 128 runs (164 atoms): 1,186 to 5,922 s each on 16 vCPUs (AMD EPYC, Intel Xeon).", "HSE06 single point in VASP, 4 runs (164 atoms): 1,214 to 2,394 s each on 16 vCPUs (AMD EPYC)."]}